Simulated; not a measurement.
{"formula": "K2CuVCl6", "space_group": "C2", "property": "band gap", "method": {"name": "HSE06, without phonons or spin–orbit coupling", "program": "dft", "known_error": "In our tests on 44 magnetic insulators of 3d metals, HSE06 missed the measured gap, mostly an edge of absorption, by 0.7 eV on average, and was usually too wide."}, "notes": ["The least direct gap is taken within one spin.", "HSE06 can hold up moments and open a false gap in a compound that is really a metal, as many with one d electron or a mixed valence are.", "Coordinates of k are in the reciprocal axes of the conventional cell.", "The remaining notes are on the crystal's structure and ground state.", "r²SCAN binds monovalent Cu in halides too weakly against divalent Cu and the metal, by 0.3 to 0.5 eV for each Cu atom in our tests against measurement. So it makes the real CuCl, CuBr and CuI unstable, and halides with less Cu too stable.", "r²SCAN+U+rVV10 can choose the wrong magnetic order, or give one to a crystal that really has none."], "caution": "The crystal's structure or ground state is in some doubt; see the notes after the results.", "values": {"band_gap_eV": 1.97, "gap_type": "indirect", "valence_top_at": "zone-boundary point k = (0.5, 0.5, 0)", "conduction_bottom_at": "Γ", "least_direct_gap_eV": 2.01, "least_direct_gap_at": "Γ", "sizes_of_the_largest_moments_within_atomic_spheres_μB": {"V": 1.75}}, "structure": {"cell": {"a": 11.395, "b": 7.133, "c": 7.314, "beta": 128.49}, "sites": [["K", "4c", 0.2486, 0, 0.7585], ["Cu", "2a", 0, 0.0753, 0], ["V", "2b", 0, 0.4983, 0.5], ["Cl", "4c", 0.0366, 0.7263, 0.3097], ["Cl", "4c", 0.039, 0.2517, 0.3044], ["Cl", "4c", 0.2386, 0.9701, 0.1753]], "relaxed_in": "r²SCAN+U+rVV10 (U = 1 eV on V)", "starting_structure": "a calculated one from the Alexandria database"}, "ground_state": {"method": "r²SCAN+U+rVV10", "program": "dft", "energy_above_hull_meV_per_atom": 21, "band_gap_eV": 0.47, "magnetic_order": "ferromagnetic", "kind_of_order_is_decided_in_this_method": false}, "notes_on_the_results": {"notes": ["Both edges belong to the majority spin.", "The remaining notes are on the crystal's structure and ground state.", "The magnetic order is undecided, since the lowest states are too close to rank with confidence.", "The gap depends on the order: in r²SCAN+U+rVV10 and on the same k-points, another state, with opposed spins and no net moment, has a gap that is 0.08 eV wider."]}, "run_times": {"this_property": ["HSE06 single point with band energies (10 atoms, 3×3×3 k-mesh, bands at 8 k-points, spin-polarised): 73 s on 16 vCPUs (Intel Xeon)."]}}